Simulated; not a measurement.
{"formula": "CoNi12Al3", "space_group": "P4/mmm", "property": "orbital make-up of the electronic states", "method": {"name": "r²SCAN, with Löwdin's projections of the states", "program": "our DFT code", "known_error": "In our tests on 61 crystals, our DFT code and VASP agreed within 0.05 eV on a centre and 1 point on a share nine times in ten, but another choice of orbitals often changes a share by 10 to 60% of itself, and typically moves a centre by 0.1 eV, or by 0.3 for an early metal's d and 0.7 for a metal's p."}, "notes": ["Our DFT code projects the states on free atoms' orbitals, made orthogonal by Löwdin's method, and our own script averages over energy, so counts and shares are approximate.", "A shell's centre is the mean energy of the middle 80% of its filled states, over all its element's atoms, and its marks are the means around their 10% and 90% points. Its count includes its share of the bonds, so a formally empty shell has one too.", "Energies are from the Fermi level, and states are counted down to −12 eV, or −17 for Al 3p. A shell may have gaps between its marks, so its centre is a mean and needn't be a level. Weight in a distant band can pull a mark far out, and the centre too.", "Densities of states are of both spins, and are converged to about 5%, except beside narrow peaks and in dips. Those at the Fermi level are averaged over about 0.1 eV, so beside a steep edge they take in its tail.", "The rest of the states lies in shells that aren't named, such as most elements' outer s, or in no orbital, as between the atoms. Most metals' empty p shells aren't projected on, so their neighbours' counts and shares take in part of that weight.", "The remaining notes are on the crystal's structure and ground state.", "r²SCAN puts the magnetic metals Cr, Fe and Co too low in energy beside many of their compounds, so one that has been made can seem unstable, most of all where that element is among its competing phases.", "r²SCAN can give a metal moments that are too large, or that the real one lacks, and can choose the wrong order."], "values": {"filled_shells": {"Co 3d": {"electrons_per_atom": 7.7, "centre_eV": -3.02, "lower_mark_eV": -5.0, "upper_mark_eV": -0.7}, "Ni 3d": {"electrons_per_atom": 8.8, "centre_eV": -2.19, "lower_mark_eV": -4.1, "upper_mark_eV": -0.8}, "Al 3p": {"electrons_per_atom": 2.4, "centre_eV": -4.4, "lower_mark_eV": -7.5, "upper_mark_eV": -1.7}}, "states_at_the_fermi_level_per_eV_per_atom": 0.58, "mean_states_per_eV_per_atom_in_ranges_from_the_fermi_level": {"−1.5 to 0 eV": 1.66, "−0.3 to 0 eV": 0.57, "0 to 0.3 eV": 0.71, "0 to 1.5 eV": 0.53}, "shares_at_the_fermi_level_percent": {"Ni 3d": 75, "Co 3d": 11, "Al 3p": 4, "the rest": 10}, "states_at_the_fermi_level_per_eV_per_atom_of_its_element": {"Co 3d": 1.05, "Ni 3d": 0.58, "Al 3p": 0.14}}, "structure": {"cell": {"a": 3.51, "c": 14.123}, "sites": [["Co", "1a", 0, 0, 0], ["Ni", "1c", 0.5, 0.5, 0], ["Ni", "1d", 0.5, 0.5, 0.5], ["Ni", "2h", 0.5, 0.5, 0.2486], ["Ni", "4i", 0, 0.5, 0.1223], ["Ni", "4i", 0, 0.5, 0.3744], ["Al", "1b", 0, 0, 0.5], ["Al", "2g", 0, 0, 0.25]], "relaxed_in": "r²SCAN", "starting_structure": "a calculated one from the Alexandria database"}, "ground_state": {"method": "r²SCAN", "program": "our DFT code", "energy_above_hull_meV_per_atom": 6, "magnetic_order": "ferromagnetic"}, "notes_on_the_results": {"notes": ["Within 1.5 eV of the Fermi level the density of states, per eV and atom and averaged over about 0.1 eV, is highest (2.89) at −1.40 eV. It stays above half of that from −2.18 to −0.63 eV, which reaches beyond those 1.5 eV. Within 1.5 eV of the Fermi level it is lowest (0.33) at +1.10 eV."]}, "run_times": {"this_property": ["Our DFT code, r²SCAN single point with density of states (16 atoms, 300 k-points, 1,805-point k-mesh for the density of states, spin-polarised): 48 s on 16 vCPUs (AMD EPYC)."]}}